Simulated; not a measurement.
{"formula": "HgCd(SeCN)4", "space_group": "I-4", "property": "band gap under pressure", "method": {"name": "r²SCAN, from cells of slightly less and more volume with the shape and atoms relaxed, at 0 K", "program": "dft", "known_error": "In our tests of r²SCAN on nine mostly stiff crystals without moments, the gap's dE/d ln V was on average 1.0 eV from the measured one and its dE/dP 7 meV per GPa, though a soft crystal's error per GPa can be many times that."}, "notes": ["The slopes leave out spin–orbit coupling, which can change them.", "The remaining notes are on the crystal's structure and ground state.", "The gap in r²SCAN is typically 20 to 30% too narrow, by our tests."], "structure": {"cell": {"a": 11.777, "c": 4.634}, "sites": [["Hg", "2a", 0, 0, 0], ["Cd", "2c", 0, 0.5, 0.25], ["C", "8g", 0.0777, 0.272, 0.872], ["N", "8g", 0.0488, 0.354, 0.9908], ["Se", "8g", 0.1239, 0.1476, 0.6812]], "relaxed_in": "r²SCAN", "starting_structure": "a calculated one from the Materials Project"}, "values": {"gap_slope_with_pressure_meV_per_GPa": -180, "gap_slope_with_log_volume_eV": 1.09, "least_direct_gap_slope_with_log_volume_eV": 1.89, "hydrostatic_bulk_modulus_GPa": 6.1}, "ground_state": {"method": "r²SCAN", "program": "dft", "energy_above_hull_meV_per_atom": 392, "band_gap_eV": 2.59, "band_gap_with_spin_orbit_eV": 2.58, "magnetic_order": "none"}, "notes_on_the_results": {"notes": ["With 2% less and more volume (steps of 0.02 in ln V), and the shape and atoms relaxed, the pressure changes by +0.13 and −0.11 GPa, which is a bulk modulus of 6.1 GPa. Each 1% of volume changes a by −0.02% and c by 1.04%.", "The r²SCAN gap changes by −24 meV when squeezed and by +20 meV when stretched, so dE/d ln V is 1.09 eV and dE/dP is −179.7 meV per GPa.", "The least direct gap changes by −39 meV when squeezed and by +37 meV when stretched, so its dE/d ln V is 1.89 eV and its dE/dP is −312.3 meV per GPa."]}, "run_times": {"this_property": ["r²SCAN relaxation in a fixed cell, 5 runs (14 atoms, 160 k-points): from 12 s (1 step) to 40 s (6 steps) on 16 vCPUs, summing to 2.2 min.", "r²SCAN single point with band energies, 3 runs (14 atoms, 45 k-points, bands at 40 k-points): 44 to 45 s each on 4 vCPUs (Intel Xeon), summing to 2.2 min.", "Together these used 44 vCPU-minutes."]}}